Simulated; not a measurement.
{"formula": "Lu2Sn2O7", "space_group": "Fd-3m", "property": "orbital make-up of the electronic states", "method": {"name": "r²SCAN, with Löwdin's projections of the states", "program": "our DFT code", "known_error": "In our tests on 61 crystals, our DFT code and VASP agreed within 0.05 eV on a centre and 1 point on a share nine times in ten, but another choice of orbitals often changes a share by 10 to 60% of itself, and typically moves a centre by 0.1 eV, or by 0.3 for an early metal's d and 0.7 for a metal's p."}, "notes": ["Our DFT code projects the states on free atoms' orbitals, made orthogonal by Löwdin's method, and our own script averages over energy, so counts and shares are approximate.", "A shell's centre is the mean energy of the middle 80% of its filled states, over all its element's atoms, and its marks are the means around their 10% and 90% points. Its count includes its share of the bonds, so a formally empty shell has one too.", "What a shell has below the lowest energy that is counted, as in the 2s bands of N, O and F, is left out, so its count can be short.", "Energies are from the valence-band top, and states are counted down to −12 eV, or −17 for Sn 5s. A shell may have gaps between its marks, so its centre is a mean and needn't be a level. Weight in a distant band can pull a mark far out, and the centre too.", "The shares of the highest filled and the lowest empty state are means over any states that are degenerate with them. Those within 0.3 eV can differ, since a flatter band nearby can outweigh that state.", "The d shell of Lu is wide enough to take in part of the neighbours' states, so its weight in the filled states can be too high.", "r²SCAN puts Lu's filled 4f levels too high, so their centre is too shallow, and their share of the highest filled states can be too high.", "These states are calculated without spin–orbit coupling, which would split Lu 4f and Sn 5p.", "The remaining notes are on the crystal's structure and ground state.", "The gap in r²SCAN is typically 20 to 30% too narrow, by our tests."], "caution": "Some of these results are doubtful; see the notes after them.", "structure": {"origin_choice": 2, "cell": {"a": 10.3}, "sites": [["Lu", "16c", 0, 0, 0], ["Sn", "16d", 0.5, 0.5, 0.5], ["O", "8a", 0.125, 0.125, 0.125], ["O", "48f", 0.4098, 0.125, 0.125]], "relaxed_in": "r²SCAN", "starting_structure": "a calculated one from the Materials Project"}, "values": {"filled_shells": {"Lu 5d": {"electrons_per_atom": 1.1, "centre_eV": -2.64, "lower_mark_eV": -4.4, "upper_mark_eV": -1.1}, "Lu 4f": {"electrons_per_atom": 14.0, "centre_eV": -2.2, "lower_mark_eV": -2.5, "upper_mark_eV": -1.8}, "Sn 5s": {"electrons_per_atom": 0.6, "centre_eV": -6.26, "lower_mark_eV": -8.2, "upper_mark_eV": -3.8}, "Sn 5p": {"electrons_per_atom": 0.9, "centre_eV": -3.74, "lower_mark_eV": -5.2, "upper_mark_eV": -1.6}, "O 2p": {"electrons_per_atom": 5.0, "centre_eV": -2.23, "lower_mark_eV": -4.8, "upper_mark_eV": -0.5}}, "shares_within_0.3_eV_of_the_valence_band_top_percent": {"O 2p": 93, "Lu 4f": 4, "Lu 5d": 1, "the rest": 2}, "shares_within_0.3_eV_of_the_conduction_band_bottom_percent": {"Sn 5s": 30, "O 2p": 15, "Lu 5d": 1, "Sn 5p": 1, "the rest": 53}, "shares_of_the_highest_filled_state_percent": {"O 2p": 96, "Lu 5d": 1, "the rest": 2}, "shares_of_the_lowest_empty_state_percent": {"Sn 5s": 30, "O 2p": 12, "Lu 5d": 1, "the rest": 57}}, "ground_state": {"method": "r²SCAN", "program": "our DFT code", "energy_above_hull_meV_per_atom": 0, "magnetic_order": "none"}, "notes_on_the_results": {"notes": ["The rest of the states lies in shells that aren't named, such as most elements' outer s, or in no orbital, as between the atoms. At the conduction-band bottom it is so large that the named shells are a poor description. Most metals' empty p shells aren't projected on, so their neighbours' counts and shares take in part of that weight."]}, "run_times": {"this_property": ["Our DFT code, r²SCAN single point with density of states (22 atoms, 5×5×5 k-mesh, 10×10×10 k-mesh for the density of states): 25 s on 16 vCPUs (Intel Xeon)."]}}